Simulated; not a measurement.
{"formula": "ZnInGaO4", "crystal": "ordered InGaZnO4", "space_group": "R3m", "property": "how much a point defect lowers the lattice thermal conductivity", "of": {"defect": "Ta on Zn's site", "site": "3a (0, 0, -0.0004)", "charge": 3, "unpaired_electrons": 0, "guest's_distance_from_that_site_in_r²SCAN_Å": 0.0, "masses_amu": {"Ta": 180.9, "Zn": 65.4}, "1e20_per_cm3_as_percent_of_the_atoms": 0.12}, "series": ["Defects on Zn's site in ordered InGaZnO4, at a charge of +3, as scatterers of heat", "Ta on Zn's site in ordered InGaZnO4, at each charge, as a scatterer of heat", "Ta on Zn's site in different crystals, at a charge of +3, as a scatterer of heat"], "method": {"programs": "VASP 6.6.1 for the forces, phono3py 4.13 for three-phonon scattering and the Boltzmann equation, FourPhonon 1.3 for four-phonon scattering, and our own scripts for the sum over the three lowest branches, isotope scattering (by Tamura's formula), relaxations, force constants and T-matrix", "steps": ["The defect's spin and starting structure were taken from a separate search of ours in VASP, among several structures.", "It was relaxed in r²SCAN in supercells of 63 and 175 sites, and from r²SCAN's structure in HSE06 and in PBEsol in 63, each at that method's own lattice constants, in a uniform background charge. Its distances and stretching constants are given for the large supercell in r²SCAN, and for the small one in the other two.", "In each of those, force constants were calculated for the guest and its first neighbours, and for any far-moved or spin-bearing atoms and their neighbours, by moves of ±0.02 Å, with symmetry used for equivalent atoms. In r²SCAN's small supercell that was done for the nearest 15 atoms, out to about the second neighbours, and every method takes the outer ones' part from there. HSE06 and PBEsol take the change from the small supercell to the large one from r²SCAN. Further out, to about 9 Å, the change in the force constants comes from the defect's strain and the pure crystal's third-order constants.", "Each phonon's rate of scattering is the T-matrix's, which holds to all orders for one defect in an endless crystal (after Mingo and others, 2010). It's averaged over the defect's orientations, multiplied by the concentration, and added to the phonon's other rates. A rate that is given for a frequency is a weighted mean over the phonons within about 12% of it, each scaled to it as the fourth power (or within about 20% and as the square, for the pure crystal's). So near a sharp resonance it can be far from the rate at that very frequency. Mass and bonds interfere, so their separate parts don't add up to the whole. A resonance here is a frequency at which one scattering channel's phase shift rises through an odd multiple of π/2, where that channel scatters as strongly as it can. It may be sharp or very broad, and is counted only if the shift goes on by at least 0.1π before it falls back. The shifts are found with the crystal's spectrum smoothed over about 0.2% of its highest frequency, so a resonance that needs a sharper feature of that spectrum, such as a flat band's edge, isn't counted. In 200 tests on coarser grids of frequencies and wavevectors, 96% gave the same result within 3%. In the others the lowest resonance moved by up to 60%, or was found on only one grid.", "The pure crystal was relaxed in each method, at 0 K and with no thermal expansion. HSE06's was relaxed in r²SCAN with the hybrid's change in the forces and stress added, as found in a supercell of 63 atoms.", "Its harmonic force constants come from moving each atom by ±0.02 Å, in r²SCAN in a supercell of 224 atoms. HSE06's and PBEsol's are those, plus the method's own difference from r²SCAN in 63 atoms. Each supercell has one k-point, away from Γ, and a cutoff of 420 eV. The dipoles' long-range part has VASP's Born charges in PBEsol, and the electronic permittivity in r²SCAN from our DFT code. It's multiplied by 1.07 in HSE06 and 0.89 in PBEsol, as fitted to their distant force constants.", "Its third- and fourth-order constants were fitted to the forces in small, randomly shaken supercells, in r²SCAN and in PBEsol. HSE06 has no fit of its own. It takes r²SCAN's, with the third order multiplied by 0.97, the ratio of the two methods' cubic forces in one shaken supercell.", "The conductivity is the lattice's alone, with three-phonon, four-phonon and natural isotope scattering, and is a mean over directions unless one is named. Relaxation times were summed over a mesh of 4,761 wavevectors, except in the three lowest branches, which our own script summed over 6,000 distinct ones that crowd towards Γ. There the three- and four-phonon rates are interpolated, with the three-phonon ones near Γ calculated on meshes two and four times as fine. For longer waves than were calculated, both are taken to fall as the square of the frequency. What the full solution of the Boltzmann equation adds to the relaxation times' result was taken from a mesh of 729 wavevectors, and the tunnelling between branches was added."], "known_error": "This method missed our pass mark against measurements at 300 K. For 11 impurities that give few free carriers, r²SCAN's added thermal resistivity is typically off by a factor of 1.6, either way, where the mark was 1.5. The worst three are off by 2.5 to 3, and the conductivity itself typically by 22%. Of 21 pairs of their samples that differ clearly, 15 are in the right order. A twelfth impurity gave no result. No oxide is in that check. It's much worse for dopants that give free carriers. For five in Si, 3C-SiC and GaN, the measured added resistivity is typically four times r²SCAN's, and can be far more, probably because the carriers' own scattering is left out. So these values aren't those of a crystal with that many free carriers. The change in the force constants is cut off beyond the nearest atoms, in every method alike. Against r²SCAN's own forces for a frozen sound wave, on ten dopants, that put the bonds' part of the scattering off by about 10% in the middle of the acoustic band, and by a typical factor of 1.5 (2.7 at worst) at the lowest frequencies tested, either way. Against published calculations of 12 defects, r²SCAN's added resistivity is within 40% for nine. For three shallow dopants it's about two to four times smaller than theirs, which we haven't explained."}, "results": {"r²SCAN": {"mean_conductivity_at_300_K_without_free_carriers_W_per_m_K": {"pure": 24.6, "1e17 per cm³": 24.6, "1e18 per cm³": 24.4, "1e19 per cm³": 22.9, "1e20 per cm³": 16.9, "1e21 per cm³": 8.86}, "defects_per_cm3_that_lower_it_by": {"a tenth": 1.5e+19, "half": 3.4e+20}, "with_1e20_defects_per_cm3": {"fall_at_300_K_percent": 32, "added_thermal_resistivity_at_300_K_m_K_per_kW": 19, "conductivity_at_300_K_with_part_of_the_scattering_W_per_m_K": {"the change of mass alone": 19.5, "the change of the bonds alone": 18.4}, "other_conductivities_W_per_m_K": {"across c, at 300 K": {"pure": 27.8, "with_defects": 18.8}, "along c, at 300 K": {"pure": 18.2, "with_defects": 13.1}, "at 200 K": {"pure": 43.5, "with_defects": 25.7}, "at 400 K": {"pure": 17.2, "with_defects": 12.8}, "at 600 K": {"pure": 10.6, "with_defects": 8.6}, "with boundaries that limit free paths to 20 nm, at 300 K": {"pure": 5.76, "with_defects": 4.45}, "with boundaries that limit free paths to 100 nm, at 300 K": {"pure": 10.4, "with_defects": 6.83}, "with boundaries that limit free paths to 1000 nm, at 300 K": {"pure": 17.0, "with_defects": 10.5}}, "below_which_half_of_the_heat_is_carried_by_relaxation_times_at_300_K": {"frequency_THz": {"pure": 1.7}, "free_path_nm": {"pure": 180}}, "mean_scattering_rates_of_phonons_at_300_K_per_ns": {"0.5 THz": {"by_the_defects": 0.077, "by_their_mass_alone": 0.018, "by_their_bonds_alone": 0.059, "in_the_pure_crystal": 1.8}, "1 THz": {"by_the_defects": 1.9, "by_their_mass_alone": 0.38, "by_their_bonds_alone": 1.5, "in_the_pure_crystal": 8.0}, "1.5 THz": {"by_the_defects": 19, "by_their_mass_alone": 3.6, "by_their_bonds_alone": 16, "in_the_pure_crystal": 21}, "2 THz": {"by_the_defects": 220, "by_their_mass_alone": 38, "by_their_bonds_alone": 200, "in_the_pure_crystal": 37}, "3 THz": {"by_the_defects": 93, "by_their_mass_alone": 43, "by_their_bonds_alone": 70, "in_the_pure_crystal": 130}, "4 THz": {"by_the_defects": 100, "by_their_mass_alone": 43, "by_their_bonds_alone": 87, "in_the_pure_crystal": 170}}}, "lowest_resonance": {"frequency_THz": 1.9}, "the_guest's_neighbours": [{"to": "3 O", "distance_Å": 1.88, "stretching_constant_eV_per_Å2": 23.6}, {"to": "1 O", "distance_Å": 1.89, "stretching_constant_eV_per_Å2": 20.9}, {"to": "1 O", "distance_Å": 2.32, "stretching_constant_eV_per_Å2": -0.2}], "Zn's_neighbours_in_the_pure_crystal": [{"to": "1 O", "distance_Å": 1.97, "stretching_constant_eV_per_Å2": 5.5}, {"to": "3 O", "distance_Å": 2.0, "stretching_constant_eV_per_Å2": 4.9}, {"to": "1 O", "distance_Å": 2.52, "stretching_constant_eV_per_Å2": -0.7}], "principal_stiffnesses_against_moving_that_atom_alone_eV_per_Å2": {"Ta": [37.9, 47.8, 47.8], "Zn in the pure crystal": [10.4, 10.4, 11.0]}}, "HSE06": {"mean_conductivity_at_300_K_without_free_carriers_W_per_m_K": {"pure": 25.5, "1e17 per cm³": 25.5, "1e18 per cm³": 25.2, "1e19 per cm³": 23.6, "1e20 per cm³": 17.3, "1e21 per cm³": 9.15}, "defects_per_cm3_that_lower_it_by": {"a tenth": 1.4e+19, "half": 3.4e+20}, "with_1e20_defects_per_cm3": {"fall_at_300_K_percent": 32, "added_thermal_resistivity_at_300_K_m_K_per_kW": 19, "conductivity_at_300_K_with_part_of_the_scattering_W_per_m_K": {"the change of mass alone": 20.1, "the change of the bonds alone": 18.9}, "other_conductivities_W_per_m_K": {"across c, at 300 K": {"pure": 28.7, "with_defects": 19.2}, "along c, at 300 K": {"pure": 19.1, "with_defects": 13.5}, "at 200 K": {"pure": 44.8, "with_defects": 26.1}, "at 400 K": {"pure": 17.8, "with_defects": 13.0}, "at 600 K": {"pure": 11.0, "with_defects": 8.84}, "with boundaries that limit free paths to 20 nm, at 300 K": {"pure": 5.88, "with_defects": 4.51}, "with boundaries that limit free paths to 100 nm, at 300 K": {"pure": 10.7, "with_defects": 6.92}, "with boundaries that limit free paths to 1000 nm, at 300 K": {"pure": 17.4, "with_defects": 10.5}}, "below_which_half_of_the_heat_is_carried_by_relaxation_times_at_300_K": {"frequency_THz": {"pure": 1.7}, "free_path_nm": {"pure": 180}}, "mean_scattering_rates_of_phonons_at_300_K_per_ns": {"0.5 THz": {"by_the_defects": 0.076, "by_their_mass_alone": 0.017, "by_their_bonds_alone": 0.059, "in_the_pure_crystal": 1.7}, "1 THz": {"by_the_defects": 1.8, "by_their_mass_alone": 0.35, "by_their_bonds_alone": 1.5, "in_the_pure_crystal": 8.2}, "1.5 THz": {"by_the_defects": 18, "by_their_mass_alone": 3.0, "by_their_bonds_alone": 16, "in_the_pure_crystal": 20}, "2 THz": {"by_the_defects": 230, "by_their_mass_alone": 27, "by_their_bonds_alone": 210, "in_the_pure_crystal": 35}, "3 THz": {"by_the_defects": 100, "by_their_mass_alone": 40, "by_their_bonds_alone": 79, "in_the_pure_crystal": 120}, "4 THz": {"by_the_defects": 100, "by_their_mass_alone": 46, "by_their_bonds_alone": 83, "in_the_pure_crystal": 170}}}, "lowest_resonance": {"frequency_THz": 1.9}, "the_guest's_neighbours": [{"to": "3 O", "distance_Å": 1.87, "stretching_constant_eV_per_Å2": 24.2}, {"to": "1 O", "distance_Å": 1.89, "stretching_constant_eV_per_Å2": 20.1}, {"to": "1 O", "stretching_constant_eV_per_Å2": -0.3}], "Zn's_neighbours_in_the_pure_crystal": [{"to": "1 O", "distance_Å": 1.98, "stretching_constant_eV_per_Å2": 5.2}, {"to": "3 O", "distance_Å": 2.0, "stretching_constant_eV_per_Å2": 4.9}, {"to": "1 O", "distance_Å": 2.54, "stretching_constant_eV_per_Å2": -0.8}], "principal_stiffnesses_against_moving_that_atom_alone_eV_per_Å2": {"Ta": [38.1, 50.6, 50.6], "Zn in the pure crystal": [10.7, 10.7, 10.9]}}, "PBEsol": {"mean_conductivity_at_300_K_without_free_carriers_W_per_m_K": {"pure": 23.3, "1e17 per cm³": 23.3, "1e18 per cm³": 23.1, "1e19 per cm³": 21.8, "1e20 per cm³": 16.3, "1e21 per cm³": 8.66}, "defects_per_cm3_that_lower_it_by": {"a tenth": 1.8e+19, "half": 3.8e+20}, "with_1e20_defects_per_cm3": {"fall_at_300_K_percent": 30, "added_thermal_resistivity_at_300_K_m_K_per_kW": 18, "conductivity_at_300_K_with_part_of_the_scattering_W_per_m_K": {"the change of mass alone": 18.5, "the change of the bonds alone": 17.8}, "other_conductivities_W_per_m_K": {"across c, at 300 K": {"pure": 26.2, "with_defects": 18.0}, "along c, at 300 K": {"pure": 17.5, "with_defects": 13.0}, "at 200 K": {"pure": 41.0, "with_defects": 25.0}, "at 400 K": {"pure": 16.3, "with_defects": 12.3}, "at 600 K": {"pure": 10.2, "with_defects": 8.39}, "with boundaries that limit free paths to 20 nm, at 300 K": {"pure": 5.48, "with_defects": 4.24}, "with boundaries that limit free paths to 100 nm, at 300 K": {"pure": 9.81, "with_defects": 6.56}, "with boundaries that limit free paths to 1000 nm, at 300 K": {"pure": 16.0, "with_defects": 10.2}}, "below_which_half_of_the_heat_is_carried_by_relaxation_times_at_300_K": {"frequency_THz": {"pure": 1.6}, "free_path_nm": {"pure": 190}}, "mean_scattering_rates_of_phonons_at_300_K_per_ns": {"0.5 THz": {"by_the_defects": 0.073, "by_their_mass_alone": 0.019, "by_their_bonds_alone": 0.053, "in_the_pure_crystal": 1.9}, "1 THz": {"by_the_defects": 1.7, "by_their_mass_alone": 0.43, "by_their_bonds_alone": 1.3, "in_the_pure_crystal": 8.4}, "1.5 THz": {"by_the_defects": 16, "by_their_mass_alone": 4.1, "by_their_bonds_alone": 13, "in_the_pure_crystal": 22}, "2 THz": {"by_the_defects": 190, "by_their_mass_alone": 52, "by_their_bonds_alone": 170, "in_the_pure_crystal": 40}, "3 THz": {"by_the_defects": 84, "by_their_mass_alone": 52, "by_their_bonds_alone": 54, "in_the_pure_crystal": 120}, "4 THz": {"by_the_defects": 98, "by_their_mass_alone": 34, "by_their_bonds_alone": 87, "in_the_pure_crystal": 190}}}, "lowest_resonance": {"frequency_THz": 1.9}, "the_guest's_neighbours": [{"to": "3 O", "distance_Å": 1.88, "stretching_constant_eV_per_Å2": 22.4}, {"to": "1 O", "distance_Å": 1.89, "stretching_constant_eV_per_Å2": 19.5}, {"to": "1 O", "stretching_constant_eV_per_Å2": 0.4}], "Zn's_neighbours_in_the_pure_crystal": [{"to": "1 O", "distance_Å": 1.97, "stretching_constant_eV_per_Å2": 5.4}, {"to": "3 O", "distance_Å": 2.0, "stretching_constant_eV_per_Å2": 4.7}, {"to": "1 O", "distance_Å": 2.52, "stretching_constant_eV_per_Å2": -0.7}], "principal_stiffnesses_against_moving_that_atom_alone_eV_per_Å2": {"Ta": [36.6, 46.0, 46.1], "Zn in the pure crystal": [10.0, 10.0, 10.5]}}}, "structure": {"host": {"cell_in_Å": {"r²SCAN": {"a": 3.317, "c": 25.809}, "HSE06": {"a": 3.313, "c": 25.837}, "PBEsol": {"a": 3.317, "c": 25.791}}, "sites_in_r²SCAN": [["Zn", "3a", 0.0, 0.0, -0.0004], ["In", "3a", 0.0, 0.0, 0.2153], ["Ga", "3a", 0.0, 0.0, 0.4313], ["O", "3a", 0.0, 0.0, 0.0973], ["O", "3a", 0.0, 0.0, 0.3548], ["O", "3a", 0.0, 0.0, 0.507], ["O", "3a", 0.0, 0.0, 0.9232]], "starting_structure": "a calculated one from the Materials Project"}, "the_guest's_place_in_r²SCAN_as_fractions_of_the_cell": [0.0, 0.0, 0.0], "nearby_atoms_in_r²SCAN_in_Å_from_the_guest_with_x_along_a_and_y_in_the_plane_of_a_and_b": [["Ta", 0.0, 0.0, 0.0], ["O", -1.59, -0.92, 0.39], ["O", 0.0, 1.84, 0.39], ["O", 1.59, -0.92, 0.39], ["O", 0.0, 0.0, -1.89], ["O", 0.0, 0.0, 2.32], ["Ga", -1.68, -0.97, 2.72], ["Ga", 0.0, 1.94, 2.72], ["Ga", 1.68, -0.97, 2.72], ["Zn", -3.43, 0.03, -0.06], ["Zn", 1.69, -2.99, -0.06], ["Zn", 1.75, 2.96, -0.06], ["Zn", -1.75, 2.96, -0.06], ["Zn", 3.43, 0.03, -0.06], ["Zn", -1.69, -2.99, -0.06]]}, "notes": {"on all the methods": ["These values are for this defect alone, spread at random, with no clusters or precipitates. The higher concentrations may be far more than the crystal can dissolve.", "A charged defect comes with free carriers or with other defects that balance its charge, and their own scattering is left out, as is any heat that carriers conduct. For a shallow dopant, the free carriers can scatter more than the dopant does.", "The charge's pull on the ions is included only within the supercell. In 16 tests in r²SCAN, carrying it on to 11 Å by Coulomb's law typically raised the added resistivity by about 10% (from −4 to +21%), so it's probably a little low here, unless other charges screen that pull. The rates at the lowest frequencies typically rose by half, and at most nearly threefold, while some others fell. In 56 more tests it moved the lowest resonance by over 10% in about a tenth, and at most by a factor of two.", "In r²SCAN the defect has less symmetry in the small supercell than in the large one. So where HSE06 and PBEsol split neighbours or stiffnesses that are alike in r²SCAN, that's probably their small supercell's doing.", "Spin–orbit coupling is left out.", "In r²SCAN, the added resistivity at 1e20 per cm³ changes by 0.18% without the finest mesh of wavevectors, by relaxation times, and by 3.9% if the second neighbours' own force constants come from the strain alone.", "The real material's atoms are disordered, which scatters phonons strongly. This ordered model conducts much better, so a defect lowers its conductivity by a larger share.", "The pure crystal's own force constants and scattering rates were calculated once beforehand, in 1,491 core-hours, which the runs below leave out.", "VASP prints its BRMIX warning once in a charged cell's first, rough run, since that starts from neutral atoms' density. That one is harmless."]}, "run_times": ["r²SCAN relaxation in VASP (63 atoms): 1,197 s on 16 vCPUs (AMD EPYC).", "r²SCAN force constants in VASP, 2 runs (63 atoms): 2,491 to 2,762 s each on 16 vCPUs (AMD EPYC).", "the change in the force constants, and the supercell's stability, 4 runs: 2 to 3 s each on 4 vCPUs (AMD EPYC).", "r²SCAN relaxation in VASP, 2 runs (175 atoms): 1,312 to 2,556 s each on 32 vCPUs (AMD EPYC).", "r²SCAN force constants in VASP, 4 runs (175 atoms): 2,390 to 4,225 s each on 32 vCPUs (AMD EPYC, Intel Xeon).", "the T-matrix, and the Boltzmann equation in phono3py, 3 runs: 203 to 307 s each on 16 vCPUs (AMD EPYC, Intel Xeon).", "the scattering's phase shifts, for any resonances, 3 runs: 73 to 80 s each on 16 vCPUs (Intel Xeon).", "HSE06 relaxation in VASP (63 atoms): 1,259 s on 16 vCPUs (AMD EPYC).", "HSE06 force constants in VASP, 5 runs (63 atoms): 1,818 to 2,349 s each on 16 vCPUs (AMD EPYC, Intel Xeon).", "PBEsol relaxation in VASP (63 atoms): 183 s on 16 vCPUs (AMD EPYC).", "PBEsol force constants in VASP (63 atoms): 1,761 s on 16 vCPUs (AMD EPYC)."]}